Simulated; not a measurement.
{"series": "On bare monoclinic ZrO₂(-111), one Zr atom takes one SCH₃ after another", "what_changes": "their number", "about": "These values are gathered from the members' own records, and the series may have further members that aren't given here. A pair of members is compared in the methods that have both. The methods disagree on it if two put it in opposite orders, each by more than any stated margin, and it's otherwise too close to tell if one is within that margin. Signs are counted likewise. A percentage is null where the mean size is within the margin. Agreement between methods doesn't show that they're right.", "quantities": [{"quantity": "the energy to take up the last ligand from its acid, in eV", "methods_and_checks": ["A model of a step in thermal atomic layer etching. Materials and reagents are varied systematically, so this pair needn't be a known or workable etch. Each value is the energy of its equation's right side less the left, so a large positive one is a very unfavourable step. What isn't in square brackets is a gas. Each gas is the one written molecule, though some would condense or form dimers, as those of Al and Ga do strongly. Plane-wave PAW DFT, with no zero-point terms. Learned potentials proposed the structures, r²SCAN+rVV10 converged them, and any other method is a single point on those. RPBE has no dispersion term, so can put a state that dispersion binds, as it does a large adsorbed molecule, far too high. This sort missed our check against whether acetylacetone etches oxide powders continuously, a little or not at all, which tests only an order. Over 9 cases, the energy of an atom's whole removal from one flat face in r²SCAN+rVV10 put 7 of 20 like pairs (35%) in the measured order, where the mark was 75% and chance gives 50%. So these energies alone don't tell which oxides an acid etches. No other acid was tested. Split afterwards, 4 of 6 pairs of one valence were right, but only 3 of the other 14. The likely reason is that these energies lack the entropy of the gas that is used up, and so favour a metal that takes more ligands. With two or more ligands on the atom, one search alone can miss a far lower form. "], "members": [{"member": "1", "note": "[surface] + CH₃SH → [Zr with 1 SCH₃, 1 H].", "r²SCAN+rVV10": -1.8, "HSE06-D3(BJ)": -1.95, "rev-vdW-DF2": -1.56, "RPBE": -0.67, "ωB97M-V": -1.85}, {"member": "2", "note": "[Zr with 1 SCH₃, 1 H] + CH₃SH → [Zr with 2 SCH₃, 2 H]. With 2 SCH₃, 1 of the surface's own O has changed site. That state's energy includes this, on which the methods can differ much.", "r²SCAN+rVV10": -1.41, "HSE06-D3(BJ)": -1.56, "rev-vdW-DF2": -1.19, "RPBE": -0.17, "ωB97M-V": -1.47}, {"member": "3", "note": "[Zr with 2 SCH₃, 2 H] + CH₃SH → [Zr with 3 SCH₃, 3 H]. With 2 SCH₃, 1 of the surface's own O has changed site. That state's energy includes this, on which the methods can differ much. With 3 SCH₃, 2 of the surface's own O have changed site. That state's energy includes this, on which the methods can differ much. By a learned potential, the surface with 3 SCH₃ on its Zr atom and 3 H on its O atoms is metastable by about 0.8 eV.", "r²SCAN+rVV10": -0.13, "HSE06-D3(BJ)": -0.3, "rev-vdW-DF2": 0.05, "RPBE": 1.1, "ωB97M-V": -0.1}, {"member": "4", "note": "[Zr with 3 SCH₃, 3 H] + CH₃SH → [Zr with 4 SCH₃, 4 H]. With 3 SCH₃, 2 of the surface's own O have changed site. That state's energy includes this, on which the methods can differ much. With 4 SCH₃, 1 of the surface's own O has changed site. That state's energy includes this, on which the methods can differ much. With 4 SCH₃, the Zr atom has moved 2.2 Å from its site, and is already partly removed. By a learned potential, the surface with 3 SCH₃ on its Zr atom and 3 H on its O atoms is metastable by about 0.8 eV.", "r²SCAN+rVV10": -0.59, "HSE06-D3(BJ)": -0.6, "rev-vdW-DF2": -0.58, "RPBE": -0.71, "ωB97M-V": -0.48}], "agreement": {"margin": 0.03, "all methods but RPBE": {"on_each_member's_sign": {"agree": 3, "disagree": 1}, "on_each_pair's_order": {"agree": 6, "disagree": 0}}, "all methods": {"on_each_member's_sign": {"agree": 3, "disagree": 1}, "on_each_pair's_order": {"agree": 4, "disagree": 2}}, "HSE06-D3(BJ) against r²SCAN+rVV10": {"on_each_member's_sign": {"agree": 4, "disagree": 0}, "on_each_pair's_order": {"agree": 6, "disagree": 0}, "mean_difference": -0.12, "mean_absolute_difference_as_percent_of_the_mean_size": 12.2, "mean_absolute_difference_in_changes_between_members_as_percent_of_their_mean_size": 8.2}, "rev-vdW-DF2 against r²SCAN+rVV10": {"on_each_member's_sign": {"agree": 3, "disagree": 1}, "on_each_pair's_order": {"agree": 6, "disagree": 0}, "mean_difference": 0.162, "mean_absolute_difference_as_percent_of_the_mean_size": 16.5, "mean_absolute_difference_in_changes_between_members_as_percent_of_their_mean_size": 12.5}, "ωB97M-V against r²SCAN+rVV10": {"on_each_member's_sign": {"agree": 4, "disagree": 0}, "on_each_pair's_order": {"agree": 6, "disagree": 0}, "mean_difference": 0.0075, "mean_absolute_difference_as_percent_of_the_mean_size": 6.4, "mean_absolute_difference_in_changes_between_members_as_percent_of_their_mean_size": 10.1}, "RPBE against r²SCAN+rVV10": {"on_each_member's_sign": {"agree": 3, "disagree": 1}, "on_each_pair's_order": {"agree": 4, "disagree": 2}, "mean_difference": 0.87, "mean_absolute_difference_as_percent_of_the_mean_size": 94.7, "mean_absolute_difference_in_changes_between_members_as_percent_of_their_mean_size": 71.7}}}]}